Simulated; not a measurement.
{"title": "Selective deposition: binding and first reactions of MoCp₂H₂ [bis(cyclopentadienyl)dihydridomolybdenum] on amorphous HfO₂ with 6.7 OH per nm²", "notation": "A star marks what is bound to the surface. Cp is cyclopentadienyl.", "series": [{"series": "Selective deposition: MoCp₂H₂ [bis(cyclopentadienyl)dihydridomolybdenum] on each surface", "what_changes": "the surface"}, {"series": "Selective deposition: each precursor on amorphous HfO₂ with 6.7 OH per nm²", "what_changes": "the precursor"}], "method": {"slab": "The slab was cut from a glass that the learned potential PET-MAD-S 1.6 quenched from the melt, and that r²SCAN+rVV10 relaxed to zero stress. Its lower part is held, and carries three split water molecules. That potential placed the water, and annealed the slab, and r²SCAN+rVV10 then chose among several forms. For this record DFT relaxed all but the 49 held atoms of the slab's 105 (Hf₂₈H₁₄O₆₃), in a periodic cell of 11.05 by 10.82 Å at 92° (1.19 nm²) that is 32.5 Å high.", "dft": "Plane-wave PAW DFT, with a cutoff of 540 eV (around which the plane waves fade out), the Γ point alone, Gaussian smearing of 0.01 eV and a dipole correction. Each gas is one molecule in a box, at the same cutoff. Structures were converged on r²SCAN+rVV10's own forces, to 0.03 eV/Å unless a doubt says otherwise, by our optimiser, in which a learned potential only chooses the next point. Each energy is then a single point with a search for lower electronic states, magnetic ones included. The values in HSE06-D3(BJ), optB88-vdW, rev-vdW-DF2 and ωB97M-V are such single points on r²SCAN+rVV10's structures, and not those methods' own minima or saddles. The values on a finer k-mesh are single points on the same structures.", "search_for_poses": "Poses of the whole molecule were proposed by the learned potential PET-MAD-S 1.6.0 and another learned potential, from 240 starts and by brief heating. DFT relaxed 7 of the lowest. The bound state is the lowest that stayed whole, of those and of the reactions' own starts, and a lower one may exist.", "search_for_reactions": "The sorts of reaction were chosen by rule, from the molecule's groups and the face's sites. Each was searched with the potential PET-MAD (PET-MAD-S 1.6, learned from r²SCAN without spin), with D3(BJ) added, from many docked starts at a few sites of each kind and from the lowest poses, by climbing from half-made bonds and by driving them. A second search with a learned potential proposed further paths. DFT followed the likeliest paths of the likeliest sorts, going by their tops and by how firmly their products are held. A product is its own path's, where one was joined, and a lower one may lie at another site. A saddle has a negative curvature in DFT, and was followed down on both sides. No barrier was searched for between the gas, the bound state and a path's own start. A lower path, or another reaction altogether, may exist.", "warnings": "The optimiser's points go through the program's interface for dynamics, which can warn of a trajectory's energy whenever the search jumps to an unrelated structure. A real change of electronic state at a given structure shows against its single point, and is then listed as a doubt.", "states": "All of these are r²SCAN+rVV10's, unless a key names another method. An atom's number is its place in the cell, and a bonded neighbour is any atom within about 1.3 times the sum of the covalent radii, which at a saddle can be a mere contact. Energies count from the surface before the step, with any arriving gas far away. An imaginary wavenumber is from DFT's curvature along a direction that the optimiser's model gave, so its size is a lower limit. A slab's gap and edges are those of the whole thin slab at its k-points, surface states and underside included, so they aren't the material's own. Where a molecule has no bound empty level, its LUMO is a state of its box. The dipole is the whole cell's, and is positive where its positive end is on top. Lists of vibrations hold the other atoms still, and so can give a smaller imaginary one. Positions are those of the molecule and the atoms that hold it, with the vacuum along +z."}, "known_errors": ["This method's transition states missed our check against measurements: r²SCAN+rVV10 put 18 of 19, mostly of small molecules on silicon and metals, lower against the gas than experiments do, and was off by 0.38 eV on average (76% of their mean size, or 3.7 decades in a rate at 250 °C), and rev-vdW-DF2 by 0.30 eV (59%). A second check judged r²SCAN+rVV10's mean errors by pass marks that we fixed beforehand. Its measurements are mostly of small molecules, and its desorptions mostly of weakly bound ones, near 200 K. The 55 free-energy barriers to desorption from metals were 22% off, mostly too high, which passes, but is no better than guessing one value for all (rev-vdW-DF2 was 30% off, mostly too low, and misses). Without Au and Ag r²SCAN+rVV10's error is 32%, which would miss. The 31 on bare oxides and graphite were 18% off, which passes (rev-vdW-DF2 was 29% off, and misses). The 20 prefactors of desorption were 1.5 decades off, mostly too high, which only just passes, but is no better than guessing one value for all. The 16 free-energy barriers to a first reaction on metals were 26% off, mostly too low, which misses (rev-vdW-DF2 was 26% off, mostly too low, and misses). The 14 free-energy barriers to a layer's decomposition on metals were 51% off, mostly too high, which misses, and is no better than guessing one value for all (rev-vdW-DF2 was 50% off, and misses). The worst was four times too high, in a perfect layer that left its fragments no free site, and 3 more layers gave no value. The 10 chances that a precursor reacts at a collision were 4.2 decades off, too high in 8, which misses, and is no better than guessing one value for all (rev-vdW-DF2 was 4.0 decades off, too high in 8, and misses). About half of those references are our estimates from the dose that saturates a face, whereas the calculation is for its best site. The 12 chances that H₂ or CH₄ reacts at a collision with a metal were 1.6 decades off, too high in 12, which passes (rev-vdW-DF2 was 1.0 decades off, too high in 10, and passes). The 43 full layers' densities were 27% off, which misses. On metals the outcome was right for 42 of 43 molecules that react on heating, and 18 of 27 that leave whole, which misses. Another 5 of its slowest cases hadn't ended. No rate was checked for a precursor of Mo, Ru or Hf, on a native oxide, or for any precursor on a layer.", "In r²SCAN+rVV10, 39 bound states moved by 0.02 eV on average (1% of the binding), and by 0.2 eV at most. The tops of 34 fastest reactions moved by 0.11 eV (11% of the barrier): four were lower by 0.1 to 0.5 eV, and three were higher, the worst by 0.8 and 1.2 eV. Once a slower reaction's top fell by 0.5 eV, which made it the fastest. Both searches share their potentials and their rules for sites, so they can miss the same path.", "Outside the rates, energies are electronic ones, extrapolated to no smearing, with no zero-point, thermal or entropy terms and no spin–orbit coupling. They hold for this slab and coverage, and the slab's size wasn't varied for this case.", "The face is one ideal slab, without steps, defects or impurities other than any that its description names, and it carries one such molecule in each cell.", "These are calculated steps on ideal slabs, and no forecast of whether or where a film grows, even where the methods agree. A rule that we built on such steps called 22 of 50 published cases of selective deposition rightly (44%), where always saying “no selectivity” gets 25."], "doubts": ["This is one patch of 1.2 nm² of one glass, whose sites differ from each other and from other patches'."], "binding": {"value": {"quantity": "adsorption energy, which is negative where it binds. With its sign turned it's the barrier to desorption, if none lies in the way of adsorption", "eV": {"r²SCAN+rVV10": -1.35, "HSE06-D3(BJ)": -1.61, "optB88-vdW": -1.42, "rev-vdW-DF2": -1.09, "ωB97M-V": -1.53, "r²SCAN+rVV10 on a finer k-mesh": -1.35}, "agreement": "The slab's 5 methods with dispersion agree on the sign, and span 0.52 eV, or 39% of r²SCAN+rVV10's value."}, "relaxed_poses_above_the_lowest_in_r²SCAN+rVV10_eV": "0.00, 0.05, 0.06, 0.07, 0.07, 0.13, 0.14. These are the relaxations' own energies, before any search for a lower magnetic state.", "held_by": "no bond or hydrogen bond, going by distances", "shortest_distances_Å": {"its H to the face's Hf": 2.48}, "states": {"the surface alone": {"bonded_neighbours_Å": {"Hf62": "O42 1.99, O78 2.00, O61 2.01, O80 2.12, O53 2.16, O54 2.20", "Hf73": "O59 1.95, O63 2.05, O76 2.08, O77 2.09, O66 2.20, O67 2.23"}, "bader_charges_e": {"Hf62": 2.65, "Hf73": 2.67}, "gap_eV": {"r²SCAN+rVV10": 4.29, "HSE06-D3(BJ)": 5.31}, "band_edges_from_the_vacuum_eV": {"r²SCAN+rVV10": {"highest_filled": -5.69, "lowest_empty": -1.4}, "HSE06-D3(BJ)": {"highest_filled": -6.39, "lowest_empty": -1.07}}, "dipole_e_Å": 0.45}, "the free molecule": {"bonded_neighbours_Å": {"Mo106": "H128 1.68, H127 1.68, 10 C at 2.23 to 2.33", "H124": "C119 1.08", "H128": "Mo106 1.68"}, "bader_charges_e": {"Mo106": 1.35, "H124": 0.06, "H128": -0.27}, "homo_lumo_gap_eV": {"r²SCAN+rVV10": 3.4, "HSE06-D3(BJ)": 3.9}}, "the bound molecule": {"bonded_neighbours_Å": {"Hf62": "O42 1.98, O78 2.00, O61 2.01, O80 2.13, O53 2.15, O54 2.21", "Hf73": "O59 1.98, O63 2.05, O76 2.07, O77 2.11, O66 2.20, O67 2.28", "Mo106": "H127 1.70, H128 1.72, 10 C at 2.24 to 2.36", "H124": "C119 1.08", "H128": "Mo106 1.72"}, "bader_charges_e": {"Hf62": 2.65, "Hf73": 2.68, "Mo106": 1.38, "H124": 0.07, "H128": -0.36, "sum over the atoms from the gas": 0.03}, "gap_eV": {"r²SCAN+rVV10": 3.12, "HSE06-D3(BJ)": 3.88}, "dipole_e_Å": 0.83}}, "vibrations": {"method": "r²SCAN+rVV10, harmonic, with imaginary wavenumbers written as negative", "moving_atoms": "C10H12Mo", "zero_point_energy_less_the_reactants_eV": 0.02, "wavenumbers_per_cm": [3247, 3244, 3239, 3239, 3235, 3233, 3226, 3223, 3217, 3213, 1864, 1794, 1453, 1448, 1443, 1438, 1393, 1388, 1367, 1363, 1280, 1273, 1129, 1124, 1092, 1077, 1073, 1069, 1029, 1027, 1012, 1006, 971, 945, 924, 904, 882, 869, 860, 857, 846, 845, 836, 826, 813, 803, 793, 758, 706, 625, 617, 612, 610, 543, 421, 411, 379, 363, 323, 263, 175, 131, 101, 89, 82, 60, 49, 47, 34]}, "positions_Å": "O42 9.99 15.86 12.58; O53 10.66 13.97 14.20; O54 11.13 17.68 13.91; O59 6.68 10.46 13.55; O61 7.98 15.51 14.81; Hf62 9.92 15.96 14.56; O63 8.55 12.53 14.23; O66 6.27 12.72 15.14; O67 7.94 8.75 14.86; Hf73 7.63 10.98 15.21; O76 9.64 10.50 15.34; O77 6.16 10.66 16.68; O78 11.48 15.87 15.81; O80 9.16 17.64 15.63; Mo106 9.42 12.82 18.49; C107 10.59 11.86 20.16; C108 9.63 10.88 19.75; C109 9.93 10.52 18.42; C110 11.05 11.28 17.99; C111 11.48 12.11 19.08; H112 10.64 12.31 21.14; H113 8.81 10.49 20.34; H114 9.37 9.82 17.82; H115 11.48 11.26 17.00; H116 12.34 12.76 19.06; C117 8.50 14.04 20.12; C118 9.38 14.94 19.43; C119 8.88 15.09 18.12; C120 7.72 14.29 17.97; C121 7.46 13.64 19.22; H122 8.59 13.74 21.15; H123 10.25 15.42 19.84; H124 9.34 15.72 17.37; H125 7.15 14.19 17.06; H126 6.65 12.96 19.45; H127 10.21 13.36 17.08; H128 8.48 12.12 17.23"}, "reactions": [{"sort": "exchange of its H with the face's O–H", "equation": "O–H* + MoCp₂H₂ → O–MoH(C₅H₅)₂* + H₂", "reacting_bonds": {"where_the_path's_search_began": "at an OH bonded to two Hf, with that group's own hydrogen, from a start that also touches an O atom bonded to three Hf", "bonds_to_form": ["H98–H127", "Mo106–O97"], "bonds_to_break": ["O97–H98", "Mo106–H127"], "pairs_that_the_search_drew_together": ["Mo106–O78"]}, "outcome": "Two saddles were found on the path. The product has a lower form, which a learned potential found and DFT relaxed, and the way to it wasn't calculated.", "values": [{"quantity": "barrier, from the bound molecule to the highest saddle", "eV": {"r²SCAN+rVV10": 2.23, "HSE06-D3(BJ)": 2.4, "optB88-vdW": 2.02, "rev-vdW-DF2": 2.03, "ωB97M-V": 2.4, "r²SCAN+rVV10 on a finer k-mesh": 2.23}, "agreement": "The slab's 5 methods with dispersion span 0.38 eV, or 17% of r²SCAN+rVV10's value."}, {"quantity": "energy of the highest saddle, from the reactants apart", "eV": {"r²SCAN+rVV10": 0.88, "HSE06-D3(BJ)": 0.79, "optB88-vdW": 0.6, "rev-vdW-DF2": 0.94, "ωB97M-V": 0.87, "r²SCAN+rVV10 on a finer k-mesh": 0.88}, "agreement": "The slab's 5 methods with dispersion agree on the sign, and span 0.34 eV, or 39% of r²SCAN+rVV10's value."}, {"quantity": "reaction energy with all the products on the surface, from the reactants apart", "eV": {"r²SCAN+rVV10": -0.09, "HSE06-D3(BJ)": -0.17, "optB88-vdW": -0.38, "rev-vdW-DF2": -0.02, "ωB97M-V": -0.15, "r²SCAN+rVV10 on a finer k-mesh": -0.09}, "agreement": "The slab's 5 methods with dispersion agree on the sign, and span 0.36 eV, about a value near zero."}, {"quantity": "reaction energy with the by-product in the gas, from the reactants apart", "eV": {"r²SCAN+rVV10": -0.04, "HSE06-D3(BJ)": -0.1, "optB88-vdW": -0.31, "rev-vdW-DF2": 0.03, "ωB97M-V": -0.09, "r²SCAN+rVV10 on a finer k-mesh": -0.04}, "agreement": "The slab's 5 methods with dispersion lie on both sides of zero, and span 0.34 eV, about a value near zero."}, {"quantity": "the same, with the product in its settled form", "eV": {"r²SCAN+rVV10": -0.22, "HSE06-D3(BJ)": -0.26, "optB88-vdW": -0.49, "rev-vdW-DF2": -0.14, "ωB97M-V": -0.25, "r²SCAN+rVV10 on a finer k-mesh": -0.22}, "agreement": "The slab's 5 methods with dispersion agree on the sign, and span 0.35 eV, or 159% of r²SCAN+rVV10's value."}, {"quantity": "desorption energy of the by-product, which includes the surface's relaxation afterwards, with no barrier searched for", "eV": {"r²SCAN+rVV10": 0.05, "HSE06-D3(BJ)": 0.07, "optB88-vdW": 0.07, "rev-vdW-DF2": 0.04, "ωB97M-V": 0.06, "r²SCAN+rVV10 on a finer k-mesh": 0.05}, "agreement": "The slab's 5 methods with dispersion agree on the sign, and span 0.03 eV, about a value near zero."}], "notes": ["Where two minima follow each other on the path, the saddle between them wasn't located. They can differ in conformation or in bonding."], "states": [{"state": "the path's start", "is": "a minimum", "energy_eV": -1.21, "lengths_Å": {"H98–H127": 2.76, "Mo106–O97": 4.49, "O97–H98": 0.97, "Mo106–H127": 1.67, "Mo106–O78": 3.97}, "bonded_neighbours_Å": {"O78": "Hf62 2.00, Hf84 2.12, Hf79 2.14", "O97": "H98 0.97, Hf79 2.16, Hf55 2.19", "H98": "O97 0.97", "Mo106": "H127 1.67, H128 1.70, 10 C at 2.24 to 2.34", "H127": "Mo106 1.67"}, "bader_charges_e": {"O78": -1.34, "O97": -1.29, "H98": 0.59, "Mo106": 1.35, "H127": -0.25, "sum over the atoms from the gas": 0.01}, "gap_eV": {"r²SCAN+rVV10": 3.0, "HSE06-D3(BJ)": 3.8}, "dipole_e_Å": 0.65}, {"state": "saddle 1", "is": "a saddle", "energy_eV": -0.16, "lengths_Å": {"H98–H127": 0.96, "Mo106–O97": 3.52, "O97–H98": 1.61, "Mo106–H127": 1.74, "Mo106–O78": 3.75}, "angles_deg": {"O97–H98–H127": 137, "Mo106–H127–H98": 88, "H98–O97–Mo106": 11, "H127–Mo106–O97": 38}, "imaginary_wavenumber_per_cm": 420, "bonded_neighbours_Å": {"O78": "Hf62 2.01, Hf84 2.14, Hf79 2.16", "O97": "Hf55 2.04, Hf79 2.08", "H98": "H127 0.96, Mo106 1.96", "Mo106": "H128 1.66, H127 1.74, H98 1.96, 10 C at 2.26 to 2.35", "H127": "H98 0.96, Mo106 1.74"}, "bader_charges_e": {"O78": -1.34, "O97": -1.31, "H98": 0.2, "Mo106": 1.36, "H127": -0.19}, "gap_eV": {"r²SCAN+rVV10": 3.35, "HSE06-D3(BJ)": 4.38}, "dipole_e_Å": 1.25, "other_bonds_since_the_reactants": "Hf24–O51 formed, and O51–Hf55 parted"}, {"state": "intermediate 1", "is": "a minimum", "energy_eV": -0.31, "lengths_Å": {"H98–H127": 1.07, "Mo106–O97": 4.25, "O97–H98": 2.55, "Mo106–H127": 1.7, "Mo106–O78": 3.73}, "other_bonds_since_the_reactants": "Hf24–O51, Hf74–O97 and H98–Mo106 formed, and O51–Hf55 parted"}, {"state": "intermediate 2", "is": "a minimum", "energy_eV": -0.4, "lengths_Å": {"H98–H127": 1.71, "Mo106–O97": 4.28, "O97–H98": 2.62, "Mo106–H127": 1.66, "Mo106–O78": 3.72}, "other_bonds_since_the_reactants": "Hf24–O51, Hf74–O97 and H98–Mo106 formed, and O51–Hf55 parted"}, {"state": "saddle 2", "is": "a saddle", "energy_eV": 0.88, "lengths_Å": {"H98–H127": 0.77, "Mo106–O97": 3.05, "O97–H98": 1.97, "Mo106–H127": 2.51, "Mo106–O78": 3.77}, "angles_deg": {"O97–H98–H127": 160, "Mo106–H127–H98": 86, "H98–O97–Mo106": 57, "H127–Mo106–O97": 57}, "imaginary_wavenumber_per_cm": 390, "bonded_neighbours_Å": {"O78": "Hf62 2.00, Hf84 2.14, Hf79 2.18", "O97": "Hf55 2.04, Hf79 2.06", "H98": "H127 0.77", "Mo106": "H128 1.65, 10 C at 2.22 to 2.34", "H127": "H98 0.77"}, "bader_charges_e": {"O78": -1.34, "O97": -1.31, "H98": 0.08, "Mo106": 1.42, "H127": -0.1}, "gap_eV": {"r²SCAN+rVV10": 1.58, "HSE06-D3(BJ)": 2.6}, "dipole_e_Å": 1.26, "other_bonds_since_the_reactants": "Hf24–O51 formed, and O51–Hf55 parted"}, {"state": "the path's end", "is": "a minimum", "energy_eV": -0.09, "lengths_Å": {"H98–H127": 0.74, "Mo106–O97": 2.16, "O97–H98": 4.7, "Mo106–H127": 5.78, "Mo106–O78": 3.56}, "bonded_neighbours_Å": {"O78": "Hf62 1.99, Hf84 2.10, Hf79 2.14", "O97": "Hf55 2.08, Hf79 2.12, Mo106 2.16", "H98": "H127 0.74", "Mo106": "H128 1.69, O97 2.16, 10 C at 2.23 to 2.40", "H127": "H98 0.74"}, "bader_charges_e": {"O78": -1.33, "O97": -1.29, "H98": 0.0, "Mo106": 1.55, "H127": 0.0}, "gap_eV": {"r²SCAN+rVV10": 2.54, "HSE06-D3(BJ)": 3.53}, "dipole_e_Å": 1.0}, {"state": "the surface after the step", "is": "a minimum", "lengths_Å": {"Mo106–O97": 2.15, "Mo106–O78": 3.57}, "bonded_neighbours_Å": {"O78": "Hf62 1.99, Hf84 2.10, Hf79 2.14", "O97": "Hf55 2.08, Hf79 2.11, Mo106 2.15", "Mo106": "H128 1.69, O97 2.15, 10 C at 2.22 to 2.40"}, "bader_charges_e": {"O78": -1.33, "O97": -1.29, "Mo106": 1.55}, "gap_eV": {"r²SCAN+rVV10": 2.53, "HSE06-D3(BJ)": 3.47}, "band_edges_from_the_vacuum_eV": {"r²SCAN+rVV10": {"highest_filled": -3.65, "lowest_empty": -1.12}, "HSE06-D3(BJ)": {"highest_filled": -4.21, "lowest_empty": -0.74}}, "dipole_e_Å": 1.01}, {"state": "the leaving gas", "is": "a molecule of H₂", "lengths_Å": {"H98–H127": 0.74}, "bonded_neighbours_Å": {"H98": "H127 0.74", "H127": "H98 0.74"}, "bader_charges_e": {"H98": 0.0, "H127": 0.0}, "homo_lumo_gap_eV": {"r²SCAN+rVV10": 10.91, "HSE06-D3(BJ)": 11.49}}, {"state": "the settled product", "bonded_neighbours_Å": {"O78": "Hf62 1.99, Hf84 2.11, Hf79 2.15", "O97": "Hf55 2.08, Hf79 2.12, Mo106 2.12", "Mo106": "H128 1.70, O97 2.12, 10 C at 2.24 to 2.39"}, "bader_charges_e": {"O78": -1.33, "O97": -1.29, "Mo106": 1.57}, "gap_eV": {"r²SCAN+rVV10": 2.59, "HSE06-D3(BJ)": 3.56}, "dipole_e_Å": 1.05}], "vibrations_at_its_top": {"method": "r²SCAN+rVV10, harmonic, with imaginary wavenumbers written as negative", "moving_atoms": "C10H13MoO2", "zero_point_energy_less_the_reactants_eV": -0.1, "wavenumbers_per_cm": [3993, 3255, 3252, 3247, 3239, 3236, 3230, 3226, 3197, 3175, 3143, 1974, 1458, 1450, 1443, 1435, 1386, 1379, 1370, 1360, 1284, 1281, 1127, 1122, 1101, 1098, 1076, 1061, 1030, 1022, 1012, 1005, 997, 978, 938, 927, 900, 892, 866, 855, 851, 846, 843, 837, 797, 776, 768, 743, 716, 632, 619, 616, 613, 608, 588, 516, 501, 454, 422, 415, 414, 387, 375, 365, 324, 308, 274, 256, 199, 166, 95, 90, 79, 69, 42, 36, 25, -413]}, "positions_Å": {"saddle 2": "Hf55 4.11 4.81 16.89; Hf62 -0.80 5.16 14.58; O78 0.78 5.08 15.81; Hf79 1.90 3.33 15.16; Hf84 1.92 6.83 15.35; O97 2.66 3.40 17.08; H98 2.68 2.22 18.66; Mo106 0.33 3.19 19.04; C107 -1.79 2.53 18.64; C108 -1.07 2.15 17.48; C109 -0.07 1.23 17.87; C110 -0.18 0.98 19.28; C111 -1.25 1.80 19.75; H112 -2.63 3.21 18.67; H113 -1.25 2.51 16.48; H114 0.67 0.84 17.19; H115 0.39 0.26 19.84; H116 -1.64 1.81 20.76; C117 1.23 4.07 20.95; C118 1.73 4.86 19.88; C119 0.65 5.49 19.22; C120 -0.56 5.08 19.86; C121 -0.19 4.21 20.94; H122 1.82 3.52 21.67; H123 2.76 4.93 19.57; H124 0.73 6.13 18.35; H125 -1.54 5.43 19.60; H126 -0.87 3.79 21.66; H127 2.46 1.88 19.31; H128 0.21 4.01 17.61", "the surface after the step": "Hf55 4.12 4.63 16.86; Hf62 -0.82 5.15 14.58; O78 0.77 5.13 15.77; Hf79 1.84 3.35 15.26; Hf84 1.96 6.81 15.34; O97 2.35 3.63 17.29; Mo106 0.88 3.29 18.82; C107 -0.38 1.51 19.51; C108 0.03 1.17 18.20; C109 1.44 1.13 18.19; C110 1.95 1.40 19.49; C111 0.80 1.64 20.32; H112 -1.40 1.62 19.85; H113 -0.59 0.97 17.35; H114 2.00 1.00 17.29; H115 2.99 1.39 19.79; H116 0.82 1.85 21.37; C117 1.31 4.66 20.74; C118 1.67 5.38 19.60; C119 0.51 5.53 18.79; C120 -0.59 4.91 19.46; C121 -0.08 4.36 20.66; H122 1.98 4.32 21.52; H123 2.68 5.67 19.35; H124 0.45 6.02 17.83; H125 -1.62 4.91 19.13; H126 -0.65 3.80 21.38; H128 -0.12 3.36 17.46"}}, {"sort": "exchange of its C₅H₅ with the face's O–H", "equation": "O–H* + MoCp₂H₂ → O–MoH₂(C₅H₅)* + CpH", "reacting_bonds": {"where_the_path's_search_began": "at an OH bonded to two Hf, with that group's own hydrogen", "bonds_to_form": ["H105–C109", "Mo106–O77"], "bonds_to_break": ["O77–H105"], "bonds_free_to_break_or_stay": ["Mo106–C107", "Mo106–C108", "Mo106–C109", "Mo106–C110", "Mo106–C111"]}, "outcome": "Two saddles were found on the path. The product has a lower form, which a learned potential found and DFT relaxed, and the way to it wasn't calculated.", "doubts": ["Its rate, and any one energy for its whole equation, let the by-product leave as the product takes its settled form, which has more bonds to the face. No barrier to that was searched for, so the rate is an upper limit."], "values": [{"quantity": "barrier, from the bound molecule to the highest saddle", "eV": {"r²SCAN+rVV10": 2.07, "HSE06-D3(BJ)": 2.3, "optB88-vdW": 1.9, "rev-vdW-DF2": 1.89, "ωB97M-V": 2.47, "r²SCAN+rVV10 on a finer k-mesh": 2.08}, "agreement": "The slab's 5 methods with dispersion span 0.58 eV, or 28% of r²SCAN+rVV10's value."}, {"quantity": "energy of the highest saddle, from the reactants apart", "eV": {"r²SCAN+rVV10": 0.72, "HSE06-D3(BJ)": 0.69, "optB88-vdW": 0.48, "rev-vdW-DF2": 0.8, "ωB97M-V": 0.94, "r²SCAN+rVV10 on a finer k-mesh": 0.73}, "agreement": "The slab's 5 methods with dispersion agree on the sign, and span 0.46 eV, or 64% of r²SCAN+rVV10's value."}, {"quantity": "reaction energy with all the products on the surface, from the reactants apart", "eV": {"r²SCAN+rVV10": 0.16, "HSE06-D3(BJ)": 0.11, "optB88-vdW": 0.0, "rev-vdW-DF2": 0.3, "ωB97M-V": 0.4, "r²SCAN+rVV10 on a finer k-mesh": 0.16}, "agreement": "The slab's 5 methods with dispersion span 0.40 eV, or 250% of r²SCAN+rVV10's value."}, {"quantity": "reaction energy with the by-product in the gas, from the reactants apart", "eV": {"r²SCAN+rVV10": 1.47, "HSE06-D3(BJ)": 1.35, "optB88-vdW": 1.19, "rev-vdW-DF2": 1.47, "ωB97M-V": 1.57, "r²SCAN+rVV10 on a finer k-mesh": 1.48}, "agreement": "The slab's 5 methods with dispersion agree on the sign, and span 0.38 eV, or 26% of r²SCAN+rVV10's value."}, {"quantity": "the same, with the product in its settled form", "eV": {"r²SCAN+rVV10": 0.6, "HSE06-D3(BJ)": 0.61, "optB88-vdW": 0.46, "rev-vdW-DF2": 0.72, "ωB97M-V": 0.69, "r²SCAN+rVV10 on a finer k-mesh": 0.61}, "agreement": "The slab's 5 methods with dispersion agree on the sign, and span 0.26 eV, or 43% of r²SCAN+rVV10's value."}, {"quantity": "desorption energy of the by-product, which includes the surface's relaxation afterwards, with no barrier searched for", "eV": {"r²SCAN+rVV10": 1.31, "HSE06-D3(BJ)": 1.25, "optB88-vdW": 1.19, "rev-vdW-DF2": 1.17, "ωB97M-V": 1.16, "r²SCAN+rVV10 on a finer k-mesh": 1.32}, "agreement": "The slab's 5 methods with dispersion agree on the sign, and span 0.15 eV, or 11% of r²SCAN+rVV10's value."}], "notes": ["Where two minima follow each other on the path, the saddle between them wasn't located. They can differ in conformation or in bonding.", "HSE06-D3(BJ)'s values are less sure, since the program warned of the settled product (unconfirmed state).", "ωB97M-V's values are less sure, since the program warned of the surface after the step (unconfirmed state)."], "states": [{"state": "saddle 2", "is": "a saddle", "energy_eV": 0.73, "lengths_Å": {"H105–C109": 1.11, "Mo106–O77": 3.06, "O77–H105": 1.89, "Mo106–C107": 2.35, "Mo106–C108": 2.31, "Mo106–C109": 2.56, "Mo106–C110": 2.25, "Mo106–C111": 2.3}, "angles_deg": {"O77–H105–C109": 147, "Mo106–C109–H105": 84, "H105–O77–Mo106": 60, "C107–Mo106–O77": 119, "C108–Mo106–O77": 88, "C109–Mo106–O77": 61, "C110–Mo106–O77": 75, "C111–Mo106–O77": 111}, "imaginary_wavenumber_per_cm": 132, "bonded_neighbours_Å": {"O77": "Hf73 2.00, Hf74 2.09", "H105": "C109 1.11", "Mo106": "H128 1.66, H127 1.71, 10 C at 2.25 to 2.56", "C107": "H112 1.08, C108 1.41, C111 1.42, Mo106 2.35", "C108": "H113 1.08, C107 1.41, C109 1.50, Mo106 2.31", "C109": "H105 1.11, H114 1.11, C108 1.50, C110 1.51, Mo106 2.56", "C110": "H115 1.08, C111 1.42, C109 1.51, Mo106 2.25", "C111": "H116 1.08, C110 1.42, C107 1.42, Mo106 2.30"}, "bader_charges_e": {"O77": -1.32, "H105": 0.16, "Mo106": 1.47, "C107": -0.08, "C108": -0.16, "C109": -0.06, "C110": -0.19, "C111": -0.11}, "gap_eV": {"r²SCAN+rVV10": 2.01, "HSE06-D3(BJ)": 3.07}, "dipole_e_Å": 1.31}, {"state": "the path's end", "is": "a minimum", "energy_eV": 0.16, "lengths_Å": {"H105–C109": 1.09, "Mo106–O77": 2.21, "O77–H105": 2.26, "Mo106–C107": 2.28, "Mo106–C108": 2.29, "Mo106–C109": 2.81, "Mo106–C110": 2.3, "Mo106–C111": 2.27}, "bonded_neighbours_Å": {"O77": "Hf73 2.06, Hf74 2.17, Mo106 2.21", "H105": "C109 1.09", "Mo106": "H128 1.65, H127 1.68, O77 2.21, 9 C at 2.27 to 2.43", "C107": "H112 1.08, C111 1.42, C108 1.43, Mo106 2.28", "C108": "H113 1.08, C107 1.43, C109 1.51, Mo106 2.29", "C109": "H105 1.09, H114 1.10, C108 1.51, C110 1.52", "C110": "H115 1.08, C111 1.42, C109 1.52, Mo106 2.30", "C111": "H116 1.08, C107 1.42, C110 1.42, Mo106 2.27"}, "bader_charges_e": {"O77": -1.32, "H105": 0.04, "Mo106": 1.57, "C107": -0.12, "C108": -0.15, "C109": 0.1, "C110": -0.16, "C111": -0.14}, "gap_eV": {"r²SCAN+rVV10": 3.14, "HSE06-D3(BJ)": 4.04}, "dipole_e_Å": 1.14}, {"state": "the surface after the step", "is": "a minimum", "lengths_Å": {"Mo106–O77": 1.87}, "bonded_neighbours_Å": {"O77": "Mo106 1.87, Hf73 2.13, Hf74 2.41", "Mo106": "H128 1.67, H127 1.69, O77 1.87, C118 2.16, C117 2.23, C119 2.23, C121 2.40, C120 2.40"}, "bader_charges_e": {"O77": -1.25, "Mo106": 1.5}, "gap_eV": {"r²SCAN+rVV10": 1.98, "HSE06-D3(BJ)": 3.07}, "band_edges_from_the_vacuum_eV": {"r²SCAN+rVV10": {"highest_filled": -4.76, "lowest_empty": -2.78}, "HSE06-D3(BJ)": {"highest_filled": -5.38, "lowest_empty": -2.31}}, "dipole_e_Å": 0.36}, {"state": "the settled product", "bonded_neighbours_Å": {"O77": "Mo106 1.84, Hf73 2.14, Hf74 2.25", "Mo106": "H127 1.72, H128 1.75, O77 1.84, O100 2.36, C121 2.22, C117 2.25, C120 2.30, C118 2.36, C119 2.40"}, "bader_charges_e": {"O77": -1.17, "Mo106": 1.67}, "gap_eV": {"r²SCAN+rVV10": 2.11, "HSE06-D3(BJ)": 3.26}, "dipole_e_Å": 0.76}]}, {"sort": "scission of its Mo–H bond", "equation": "MoCp₂H₂ → MoH(C₅H₅)₂* + H*", "outcome": "DFT joined no sound path from the reactants to the product. Nor did it find a saddle near the proposed top.", "doubts": ["Some of these results are doubtful; see the notes after them."], "values": [{"quantity": "barrier, from the bound molecule to the constrained top", "eV": {"r²SCAN+rVV10": 2.5, "HSE06-D3(BJ)": 2.68, "optB88-vdW": 2.56, "rev-vdW-DF2": 2.52, "ωB97M-V": 2.62, "r²SCAN+rVV10 on a finer k-mesh": 2.5}, "agreement": "The slab's 5 methods with dispersion span 0.18 eV, or 7% of r²SCAN+rVV10's value."}, {"quantity": "energy of the constrained top, from the reactants apart", "eV": {"r²SCAN+rVV10": 1.15, "HSE06-D3(BJ)": 1.07, "optB88-vdW": 1.14, "rev-vdW-DF2": 1.42, "ωB97M-V": 1.09, "r²SCAN+rVV10 on a finer k-mesh": 1.16}, "agreement": "The slab's 5 methods with dispersion agree on the sign, and span 0.35 eV, or 30% of r²SCAN+rVV10's value."}, {"quantity": "reaction energy with all the products on the surface, from the reactants apart", "eV": {"r²SCAN+rVV10": 0.18, "HSE06-D3(BJ)": 0.09, "optB88-vdW": 0.13, "rev-vdW-DF2": 0.42, "ωB97M-V": 0.09, "r²SCAN+rVV10 on a finer k-mesh": 0.18}, "agreement": "The slab's 5 methods with dispersion agree on the sign, and span 0.33 eV, or 183% of r²SCAN+rVV10's value."}], "states": [{"state": "the constrained top", "lengths_Å": {"Mo106–O100": 2.09, "H128–Hf73": 1.98, "Mo106–H128": 3.04}, "bonded_neighbours_Å": {"Hf73": "H128 1.98, O76 2.08, O59 2.09, O63 2.09, O77 2.13, O66 2.26, O67 2.30", "O100": "H101 0.99, Mo106 2.09, Hf71 2.17", "Mo106": "H127 1.66, O100 2.09, 10 C at 2.23 to 2.44", "H128": "Hf73 1.98"}, "bader_charges_e": {"Hf73": 2.64, "O100": -1.28, "Mo106": 1.56, "H128": -0.63}, "gap_eV": {"r²SCAN+rVV10": 2.21, "HSE06-D3(BJ)": 3.05}, "dipole_e_Å": 1.0}, {"state": "the surface after the step", "is": "a minimum", "energy_eV": 0.18, "lengths_Å": {"Mo106–O100": 2.14, "H127–Hf73": 1.95, "Mo106–H127": 4.81}, "bonded_neighbours_Å": {"Hf73": "H127 1.95, O76 2.05, O63 2.06, O59 2.08, O77 2.16, O66 2.27, O67 2.38", "O100": "H101 0.99, Hf71 2.11, Mo106 2.14", "Mo106": "H128 1.68, O100 2.14, 10 C at 2.24 to 2.38", "H127": "Hf73 1.95"}, "bader_charges_e": {"Hf73": 2.64, "O100": -1.28, "Mo106": 1.54, "H127": -0.63, "sum over the atoms from the gas": 0.09}, "gap_eV": {"r²SCAN+rVV10": 2.69, "HSE06-D3(BJ)": 3.69}, "band_edges_from_the_vacuum_eV": {"r²SCAN+rVV10": {"highest_filled": -4.02, "lowest_empty": -1.34}, "HSE06-D3(BJ)": {"highest_filled": -4.57, "lowest_empty": -0.88}}, "dipole_e_Å": 1.08}], "notes_on_the_results": {"doubts": ["Its top is no saddle, but a structure on the way that stands in for one, so it's rough."]}}], "rates": {"about": "Rates are by transition-state theory, from each named method's energies on r²SCAN+rVV10's structures, with a value for each temperature. The spread is the range of the methods' logarithms. rev-vdW-DF2 and optB88-vdW are close kin, so their agreement shows little. Gases are ideal, with their translation, rigid rotation, symmetry number and spin. Calculated vibrations are r²SCAN+rVV10's harmonic ones, of the whole molecule and of the surface's light atoms that it engages. A small imaginary one counts as real, and any under 50 cm⁻¹ is raised to that. Estimated vibrations come from a rule of ours, which turns a gas's rigid motions into soft vibrations and is fitted to calculated ones, so their prefactors are only typical ones. On 919 calculated states, most of them outside that fit, it misses the free energy's thermal part by 12% on average (about 13-fold in a rate at 280 °C), and by far more with bulky ligands, so it's shifted to match a like calculated state where there is one. Every site is taken to cover 0.2 nm², to match the calculated one, to ignore its neighbours and to trap each molecule that strikes it while it's empty. Desorption follows from that by detailed balance. “At once” marks a constant over kT/h, about 10¹³ s⁻¹, where this theory fails and no spread is given. A reaction's rate is how fast an unreacted site is converted for good, if that were its only reaction. A product can fall back until its by-product leaves, or until a further step uses it up, which is assumed to take a second. Only the time that a site spends unreacted is counted, so a rate can exceed that step's. The rate includes the wait for a molecule, so it can't exceed the collisions, and methods that all reach that limit may still differ on the barrier. Tunnelling, other conformers and a weakly bound molecule's free gliding are left out, so the spread isn't the whole error. These are single steps on an ideal face, and not rates of growth.", "celsius": [150, 250, 350, 450], "gas_pressure_Pa": 10, "log10_collisions_with_a_site_per_second": [4.2, 4.2, 4.1, 4.1], "the_whole_molecule": {"vibrations": "calculated", "entropy_of_adsorption_J_per_mol_K_at_250_C_and_1_bar": -182, "desorption": {"log10_prefactor_per_second_at_250_C": 17.5, "arrhenius_activation_energy_eV_at_250_C": {"r²SCAN+rVV10": 1.24, "rev-vdW-DF2": 0.99, "optB88-vdW": 1.31, "HSE06-D3(BJ)": 1.51, "ωB97M-V": 1.43}, "log10_rate_constant_per_second": {"r²SCAN+rVV10": [2.7, 5.5, 7.4, 8.8], "rev-vdW-DF2": [5.7, 8.0, 9.5, 10.5], "optB88-vdW": [1.8, 4.8, 6.9, 8.3], "HSE06-D3(BJ)": [-0.5, 3.0, 5.3, 6.9], "ωB97M-V": [0.5, 3.8, 6.0, 7.5], "spread": [6.2, 5.0, 4.2, 3.6]}}, "log10_share_of_sites_taken_if_it_did_not_react": {"r²SCAN+rVV10": [0.0, -1.3, -3.3, -4.7], "rev-vdW-DF2": [-1.5, -3.8, -5.3, -6.4], "optB88-vdW": [0.0, -0.7, -2.7, -4.2], "HSE06-D3(BJ)": [0.0, 0.0, -1.2, -2.8], "ωB97M-V": [0.0, -0.1, -1.8, -3.4], "spread": [1.5, 3.8, 4.1, 3.6]}}, "reactions": [{"equation": "O–H* + MoCp₂H₂ → O–MoH(C₅H₅)₂* + H₂", "vibrations": "calculated and estimated", "over_its_transition_state_from_the_bound_molecule": {"log10_prefactor_per_second_at_250_C": 13.5, "arrhenius_activation_energy_eV_at_250_C": {"r²SCAN+rVV10": 2.16, "rev-vdW-DF2": 1.96, "optB88-vdW": 1.95, "HSE06-D3(BJ)": 2.34, "ωB97M-V": 2.34}, "log10_rate_constant_per_second": {"r²SCAN+rVV10": [-12.2, -7.3, -3.9, -1.5], "rev-vdW-DF2": [-9.8, -5.4, -2.3, -0.1], "optB88-vdW": [-9.7, -5.3, -2.2, 0.0], "HSE06-D3(BJ)": [-14.3, -9.0, -5.4, -2.7], "ωB97M-V": [-14.3, -9.0, -5.4, -2.7], "spread": [4.6, 3.7, 3.2, 2.7]}}, "log10_reverse_rate_constant_per_second": {"r²SCAN+rVV10": [0.9, 3.2, 4.8, 6.0], "rev-vdW-DF2": [1.1, 3.4, 4.9, 6.1], "optB88-vdW": [0.8, 3.2, 4.8, 5.9], "HSE06-D3(BJ)": [1.0, 3.3, 4.9, 6.0], "ωB97M-V": [0.3, 2.7, 4.4, 5.6], "spread": [0.8, 0.7, 0.5, 0.5]}, "desorption_of_its_by_product": "at once", "log10_chance_that_a_colliding_molecule_reacts_before_it_leaves": {"r²SCAN+rVV10": [-14.9, -12.8, -11.4, -10.3], "rev-vdW-DF2": [-15.5, -13.3, -11.8, -10.7], "optB88-vdW": [-11.5, -10.1, -9.1, -8.3], "HSE06-D3(BJ)": [-13.8, -12.0, -10.7, -9.7], "ωB97M-V": [-14.8, -12.8, -11.3, -10.2], "spread": [4.0, 3.2, 2.7, 2.4]}, "log10_rate_per_site_per_second_if_it_were_the_only_reaction": {"r²SCAN+rVV10": [-12.2, -8.6, -7.2, -6.2], "rev-vdW-DF2": [-11.3, -9.2, -7.7, -6.6], "optB88-vdW": [-9.7, -6.0, -4.9, -4.2], "HSE06-D3(BJ)": [-14.3, -9.0, -6.5, -5.6], "ωB97M-V": [-14.3, -9.1, -7.2, -6.1], "spread": [4.6, 3.2, 2.8, 2.4]}}, {"equation": "O–H* + MoCp₂H₂ → O–MoH₂(C₅H₅)* + CpH", "vibrations": "calculated", "over_its_transition_state_from_the_bound_molecule": {"log10_prefactor_per_second_at_250_C": 12.2, "log10_rate_constant_per_second": {"r²SCAN+rVV10": [-12.4, -7.7, -4.5, -2.2], "rev-vdW-DF2": [-10.2, -6.0, -3.0, -1.0], "optB88-vdW": [-10.3, -6.0, -3.1, -1.0], "HSE06-D3(BJ)": [-15.1, -9.8, -6.3, -3.8], "ωB97M-V": [-17.1, -11.5, -7.7, -5.0], "spread": [6.9, 5.5, 4.7, 4.0]}}, "log10_rate_per_site_per_second_if_it_were_the_only_reaction": {"r²SCAN+rVV10": [-12.4, -9.0, -7.8, -6.9], "rev-vdW-DF2": [-11.7, -9.7, -8.4, -7.4], "optB88-vdW": [-10.3, -6.8, -5.8, -5.2], "HSE06-D3(BJ)": [-15.1, -9.9, -7.5, -6.6], "ωB97M-V": [-17.1, -11.6, -9.5, -8.3], "spread": [6.8, 4.8, 3.7, 3.1]}}, {"equation": "MoCp₂H₂ → MoH(C₅H₅)₂* + H*", "note": "A constrained structure stands in for its transition state, so its rate is rough. By r²SCAN+rVV10 at 150 °C its product mostly falls back, so its rate rests on the assumed further step, and would be higher if that is quicker.", "vibrations": "calculated and estimated", "over_its_transition_state_from_the_bound_molecule": {"log10_prefactor_per_second_at_250_C": 12.2, "log10_rate_constant_per_second": {"r²SCAN+rVV10": [-17.5, -11.8, -8.0, -5.2], "rev-vdW-DF2": [-17.7, -12.0, -8.1, -5.3], "optB88-vdW": [-18.1, -12.3, -8.4, -5.6], "HSE06-D3(BJ)": [-19.7, -13.6, -9.4, -6.5], "ωB97M-V": [-18.9, -13.0, -8.9, -6.0], "spread": [2.2, 1.8, 1.4, 1.3]}}, "log10_rate_per_site_per_second_if_it_were_the_only_reaction": {"r²SCAN+rVV10": [-18.5, -16.4, -16.1, -15.9], "rev-vdW-DF2": [-19.8, -18.7, -18.0, -17.5], "optB88-vdW": [-18.8, -16.0, -15.7, -15.5], "HSE06-D3(BJ)": [-20.6, -16.8, -15.4, -15.2], "ωB97M-V": [-19.6, -16.1, -15.4, -15.2], "spread": [2.1, 2.7, 2.6, 2.3]}}]}, "run_times": ["placing of the adsorbate's starts, by geometry alone: 4 s on 4 vCPUs (Intel Xeon).", "relaxations with a learned potential, and not DFT, 2 runs (128 atoms): 2 to 48 s each on one shared H100.", "anneals by molecular dynamics, and relaxations with a learned potential, and not DFT, 4 runs (117 to 128 atoms): 29 to 77 s each on one shared H100.", "search for poses with the learned potential PET-MAD-S 1.6.0 and D3 (128 atoms): 1,641 s on 16 vCPUs (AMD EPYC).", "r²SCAN+rVV10 relaxation, with the learned potential PET-MAD choosing the steps, 17 runs (105 to 128 atoms): 46 to 921 s each on 16 vCPUs (AMD EPYC, Intel Xeon).", "r²SCAN+rVV10 single point, with a search for lower electronic states, 30 runs (105 to 128 atoms): 84 to 2,371 s each on 16 vCPUs (AMD EPYC, Intel Xeon).", "r²SCAN+rVV10 relaxation of a molecule in the DFT code, with the learned potential PET-MAD choosing the steps, 4 runs (2 to 23 atoms): 28 to 298 s each on 8 vCPUs (AMD EPYC, Intel Xeon).", "r²SCAN+rVV10 single point of a molecule in the DFT code, with a search for lower electronic states, 6 runs (2 to 23 atoms): 18 to 254 s each on 8 vCPUs (AMD EPYC, Intel Xeon).", "search for the step's paths with the learned potential PET-MAD and D3(BJ), 3 runs (128 atoms): 4,568 to 10,209 s each on 32 vCPUs (AMD EPYC).", "first guesses at the step's saddles with the learned potential PET-MAD and D3(BJ), 3 runs (128 atoms): 373 to 505 s each on 16 vCPUs (AMD EPYC).", "searches for saddles and their ends with a learned potential, and not DFT, 9 runs (128 atoms): 31 to 539 s each on one shared H100.", "turning groups about their bonds, with no energies, 3 runs: 2 to 3 s each on 4 vCPUs (AMD EPYC).", "checks of the proposed structures with the learned potential PET-MAD and D3(BJ), 3 runs (128 atoms): 253 to 514 s each on 8 vCPUs (AMD EPYC).", "r²SCAN+rVV10 search for saddles and their ends in the DFT code, with the learned potential PET-MAD choosing the steps, 3 runs (128 atoms): 2,751 to 18,549 s each on 32 vCPUs (AMD EPYC, Intel Xeon).", "rev-vdW-DF2 single point, with a search for lower electronic states, 6 runs (105 to 128 atoms): 45 to 268 s each on 16 vCPUs (AMD EPYC, Intel Xeon).", "optB88-vdW single point, with a search for lower electronic states, 6 runs (105 to 128 atoms): 53 to 261 s each on 16 vCPUs (AMD EPYC, Intel Xeon).", "HSE06-D3(BJ) single point, with a search for lower electronic states, 5 runs (117 to 128 atoms): 468 to 1,505 s each on 16 vCPUs (AMD EPYC, Intel Xeon).", "ωB97M-V single point, with a search for lower electronic states, 5 runs (117 to 128 atoms): 1,818 to 6,462 s each on 16 vCPUs (AMD EPYC, Intel Xeon).", "rev-vdW-DF2 single point of a molecule in the DFT code, with a search for lower electronic states, 3 runs (2 to 23 atoms): 13 to 53 s each on 8 vCPUs (AMD EPYC, Intel Xeon).", "optB88-vdW single point of a molecule in the DFT code, with a search for lower electronic states, 3 runs (2 to 23 atoms): 11 to 29 s each on 8 vCPUs (AMD EPYC, Intel Xeon).", "HSE06-D3(BJ) single point of a molecule in the DFT code, with a search for lower electronic states (23 atoms): 8 s on one H200.", "ωB97M-V single point of a molecule in the DFT code, with a search for lower electronic states (23 atoms): 16 s on one H200.", "HSE06-D3(BJ) single point of a molecule in the DFT code, with a search for lower electronic states, 2 runs (2 to 11 atoms): 14 to 32 s each on 8 vCPUs (AMD EPYC, Intel Xeon).", "ωB97M-V single point of a molecule in the DFT code, with a search for lower electronic states, 2 runs (2 to 11 atoms): 31 to 90 s each on 8 vCPUs (AMD EPYC, Intel Xeon).", "HSE06-D3(BJ) single point, with a search for lower electronic states (105 atoms): 22 s on one H200.", "ωB97M-V single point, with a search for lower electronic states (105 atoms): 43 s on one H200.", "rev-vdW-DF2 single points on 5 structures in the DFT code, with a search for lower electronic states, 2 runs (128 atoms): 434 to 1,096 s each on 16 vCPUs (AMD EPYC, Intel Xeon).", "optB88-vdW single points on 5 structures in the DFT code, with a search for lower electronic states, 2 runs (128 atoms): 414 to 648 s each on 16 vCPUs (Intel Xeon).", "HSE06-D3(BJ) single points on 5 structures in the DFT code, with a search for lower electronic states, 2 runs (128 atoms): 2,773 to 7,119 s each on 16 vCPUs (Intel Xeon).", "ωB97M-V single points on 5 structures in the DFT code, with a search for lower electronic states, 2 runs (128 atoms): 25,732 to 45,182 s each on 16 vCPUs (Intel Xeon).", "r²SCAN+rVV10 single points on 5 structures in the DFT code, with a search for lower electronic states, 2 runs (128 atoms): 2,558 to 2,596 s each on 16 vCPUs (AMD EPYC).", "search for the lowest product with the learned potential PET-MAD and D3(BJ) (128 atoms): 772 s on 16 vCPUs (AMD EPYC).", "r²SCAN+rVV10 search near a path's top in the DFT code, with the learned potential PET-MAD choosing the steps (128 atoms): 1,759 s on 16 vCPUs (Intel Xeon).", "r²SCAN+rVV10 force constants by finite differences in the DFT code, 20 runs (105 to 128 atoms): 281 to 2,005 s each on 16 vCPUs (AMD EPYC, Intel Xeon).", "r²SCAN+rVV10 force constants by finite differences in the DFT code, 2 runs (11 to 23 atoms): 287 to 1,501 s each on 8 vCPUs (AMD EPYC, Intel Xeon)."]}